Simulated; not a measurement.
{"formula": "Sc2O3", "space_group": "Pnma", "property": "dielectric response", "method": {"name": "r²SCAN perturbation theory, at 0 K", "program": "dft", "known_error": "In our tests against measurements, in r²SCAN, electronic permittivities over 5, in transition metals' compounds, were typically 16% too high (12 crystals), and static ones from 20 to 40 were 16% off (20, mostly measured at room temperature)."}, "notes": ["The indices and the reflectance, at normal incidence, hold well below the gap and above the vibrations, and the polarisability is by Clausius and Mossotti's relation. A single permittivity is a mean over directions, and the single index and the reflectance follow from the mean electronic permittivity. The principal indices are listed lowest first, and the birefringence is their spread.", "Tensors have x along a and y in the plane of a and b, and a Born tensor is that of the atom at its site's listed position, with a row for each direction of the field. An element's sites are numbered in the structure's order.", "The listed frequencies are harmonic, at Γ and transverse, with each degenerate set given once. Stability away from Γ wasn't calculated.", "The remaining notes are on the crystal's structure and ground state.", "The gap in r²SCAN is typically 20 to 30% too narrow, by our tests."], "caution": "The crystal's structure or ground state is in some doubt; see the notes after the results.", "values": {"static_permittivity": 30.4, "electronic_permittivity": 5.15, "ionic_permittivity": 25.3, "refractive_index": 2.27, "principal_refractive_indices": [2.232, 2.258, 2.316], "birefringence": 0.084, "reflectance_below_the_gap": 0.151, "electronic_polarisability_Å3_per_formula_unit": 7.15, "static_permittivity_tensor": [[27.7, 0, 0], [0, 25.8, 0], [0, 0, 37.7]], "electronic_permittivity_tensor": [[4.98, 0, 0], [0, 5.36, 0], [0, 0, 5.1]], "born_charges_e": [{"site": "Sc1", "mean": 3.93, "tensor": [[3.66, 0, 0.02], [0, 4.35, 0], [-0.1, 0, 3.79]]}, {"site": "Sc2", "mean": 3.76, "tensor": [[3.67, 0, -0.04], [0, 3.89, 0], [-0.24, 0, 3.71]]}, {"site": "O1", "mean": -2.53, "tensor": [[-2.7, 0, -0.19], [0, -2.44, 0], [-0.39, 0, -2.44]]}, {"site": "O2", "mean": -2.58, "tensor": [[-2.41, 0, 0.25], [0, -2.94, 0], [0.31, 0, -2.38]]}, {"site": "O3", "mean": -2.58, "tensor": [[-2.22, 0, -0.07], [0, -2.85, 0], [-0.21, 0, -2.68]]}], "infrared_active_frequencies_cm-1": [127, 137, 164, 171, 221, 275, 289, 314, 334, 347, 347, 362, 375, 387, 412, 460, 469, 525, 604, 648, 665, 679], "permittivity_that_each_adds": [2.76, 1.34, 1.59, 6.76, 0.03, 1.81, 0.94, 0.01, 2.61, 5.0, 0.01, 0.04, 0.26, 1.8, 0.02, 0.0, 0.22, 0.0, 0.01, 0.03, 0.04, 0.0], "other_optical_frequencies_cm-1": [94, 97, 101, 112, 130, 165, 179, 218, 222, 226, 228, 305, 314, 316, 338, 339, 345, 357, 379, 382, 386, 401, 415, 421, 426, 461, 469, 476, 477, 505, 543, 569, 621, 631, 681], "highest_polar_longitudinal_frequency_cm-1": 716}, "measured": ["Measured on Sc2O3 (Ia-3): electronic permittivity 4 (from n squared).", "Measured on Sc2O3 (Ia-3): electronic permittivity 4 (square of refractive index).", "Measured on Sc2O3 (Ia-3): highest zone-centre phonon 669 cm⁻¹ (powder, Raman).", "Measured on Sc2O3 (Ia-3): refractive index 1.96 (polycrystal, at 1060 nm).", "Measured on Sc2O3 (Ia-3): refractive index 1.994 (at 589 nm).", "Measured on Sc2O3 (Ia-3): refractive index 1.9943 (single crystal, at 589.3 nm, small-prism refractometry).", "Measured on Sc2O3 (Ia-3): static permittivity 14.", "Measured on Sc2O3 (phase not stated): static permittivity 14 (single crystal, 298 K, 50 Hz to 50 kHz).", "Measured on Sc2O3 (bixbyite, Ia-3): static permittivity 14."], "structure": {"cell": {"a": 5.613, "b": 3.049, "c": 12.067}, "sites": [["Sc", "4c", 0.1781, 0.25, 0.1984], ["Sc", "4c", 0.2605, 0.25, 0.951], ["O", "4c", 0.026, 0.25, 0.3948], ["O", "4c", 0.1353, 0.25, 0.7797], ["O", "4c", 0.3647, 0.25, 0.5646]], "relaxed_in": "r²SCAN", "starting_structure": "a calculated one from the Materials Cloud three-dimensional crystals database, as copied in the data set Massive Atomic Diversity"}, "ground_state": {"method": "r²SCAN", "program": "dft", "energy_above_hull_meV_per_atom": 151, "magnetic_order": "none"}, "notes_on_the_results": {"notes": ["Of the 25.3 that the ions add to the mean permittivity, 6.76 comes from the vibration at 171 cm⁻¹ (kinetic energy 62% O and 38% Sc), 5.00 from that at 347 cm⁻¹ (69% O and 31% Sc) and 2.76 from that at 127 cm⁻¹ (65% Sc and 35% O). The polar vibrations' mean frequency, weighted by what each adds and taken over inverse squares, is 198 cm⁻¹.", "The lowest optical vibration's kinetic energy is 71% Sc and 29% O, and the highest one's 84% O and 16% Sc.", "The structure's symmetry forbids piezoelectricity.", "The remaining notes are on the crystal's structure and ground state.", "The crystal lies 151 meV per atom above another structure of this formula, a measured one (COD 4501808) in space group Ia-3."]}, "run_times": {"this_property": ["r²SCAN DFPT Γ-point phonons, permittivity and Born charges with their ground state (20 atoms, 80 k-points, further k-points of its own for the field's response): 54 s on 16 vCPUs (AMD EPYC)."]}}